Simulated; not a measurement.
{"formula": "Ba2SmMoO6", "space_group": "P-1", "property": "magnetic ground state among collinear orders", "method": {"name": "r²SCAN+U (U = 2.7 eV on Mo)", "program": "our DFT code", "known_error": "On oxides and halides with a U in our tests, it told rightly whether a magnet has a net moment or is an antiferromagnet in 158 of 184, missed measured ordered moments by 0.3 μB on average, and gave an order to 10 of 11 that really have none. Its competing phases and elements may have used one too. Put on one zero, their energies agreed within 0.13 meV per atom in nine of ten, but about one magnetic run in fifty ended in another state."}, "notes": ["The moments are spins alone, and a site's is that within a sphere whose radius is about 0.4 of its atom's shortest bond. That holds only a third to three quarters of a 4d or 5d ion's spin.", "Sm is calculated as trivalent, with its 4f electrons held in the core, so their moment and levels are left out. Its PAW file is pslibrary's, regenerated with an added f projector that was set by agreement with VASP.", "Sm's empty 4f level may really lie below the conduction band, and narrow the gap.", "The gap in r²SCAN+U may be too narrow, but a U on Mo or W can also open a gap in a crystal that is really a metal.", "A U can give moments to a compound with one d electron that really has none, as it does the metal SrVO₃, and VO₂, whose ions really pair.", "With a U, an order of the d orbitals can distort a crystal far more than it really does."], "caution": "Some of these results are doubtful; see the notes after them.", "structure": {"cell": {"a": 5.965, "b": 5.979, "c": 6.001, "alpha": 119.13, "beta": 119.22, "gamma": 91.1}, "sites": [["Ba", "2i", 0.2486, 0.746, 0.496], ["Sm", "1a", 0, 0, 0], ["Mo", "1e", 0.5, 0.5, 0], ["O", "2i", 0.23, 0.6976, 0.0008], ["O", "2i", 0.2737, 0.2768, 0.5314], ["O", "2i", 0.3019, 0.2303, 0.9835]], "relaxed_in": "r²SCAN+U (U = 2.7 eV on Mo)", "starting_structure": "a measured one from the Crystallography Open Database"}, "values": {"magnetic_order_without_4f_moments": "antiferromagnetic", "kind_of_order_is_decided_in_this_method": true, "net_moment_without_4f_moments_μB_per_formula_unit": 0.0, "site_moments_without_4f_moments_μB": {"Mo": [0.52, -0.52]}, "list_of_orders": [{"order": "the ground state's order (spins opposed in half of the Mo–Mo pairs at 5.98 Å, half at 6.00 Å, all at 6.05 Å and all at 6.08 Å)", "energy_meV_per_magnetic_atom": -14.1}, {"order": "spins opposed in half of the Mo–Mo pairs at 5.98 Å, half at 6.00 Å, all at 6.05 Å and none at 6.08 Å", "energy_meV_per_magnetic_atom": -8.5}, {"order": "spins opposed in none of the Mo–Mo pairs at 5.98 Å, all at 6.00 Å, none at 6.05 Å and all at 6.08 Å", "energy_meV_per_magnetic_atom": -6.3}, {"order": "spins opposed in all of the Mo–Mo pairs at 5.98 Å, none at 6.00 Å, none at 6.05 Å and all at 6.08 Å", "energy_meV_per_magnetic_atom": -6.2}, {"order": "parallel spins", "energy_meV_per_magnetic_atom": 0}]}, "ground_state": {"method": "r²SCAN+U", "program": "our DFT code", "energy_above_hull_meV_per_atom": 0}, "notes_on_the_results": {"notes": ["By their coarse meshes of k-points, the list's energies can be several meV off.", "The crystal's relaxation began in space group Fm-3m with 10 atoms in the primitive cell, and didn't keep that symmetry.", "Spins are opposed in all of the Mo–Mo pairs at 5.97 Å and in none at 6.00 Å. The spins form alternating (1 −1 0) layers, 4.3 Å apart. In the usual cubic axes of the undistorted crystal, they are (100) layers.", "This is the lowest state found from seven collinear starts. The list's distances and energies, per Mo, are from rougher runs with fewer k-points, on the structure relaxed from parallel spins. With the two compared states relaxed and with the full k-points, this state lies 14.8 meV per Mo below parallel spins. The list leaves out further states, from +0.9 up.", "The electrons with a U may settle in several states, and this is the lowest that a search found in this cell. The orbitals with a U have less symmetry than the starting structure, and the atoms were free to follow. A run that starts from free atoms' orbitals, with high parallel spins, ends instead in a metal. That lies 21 meV per atom above the lowest state that a search of the orbitals finds, with both on a starting guess that a learned potential had relaxed and DFT hadn't."]}}